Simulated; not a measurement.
{"formula": "ScVO4", "space_group": "I4_1/a", "property": "vacancy", "of": {"defect": "V vacancy", "charge": 0}, "method": {"name": "r²SCAN supercell, relaxed in a fixed cell", "program": "dft", "known_error": "In 25 pure metals the vacancy's energy was 0.3 eV from the measured one on average and up to 1.1 eV off, and five vacancies other than O's in compounds with a gap were 0.2 to 1.1 eV too low; no alloy or metallic compound was checked, and of magnetic compounds only two oxides, whose O vacancies were 0.3 and 0.9 eV too high."}, "notes": ["It is in a supercell of 108 atoms that repeats every 10.6 Å.", "In the compound the chemical potential of V is at most its element's, and wherever it is lower, the vacancy costs less by as much.", "Only the neutral defect was calculated, though in a crystal with a gap a charged one may cost less.", "The remaining notes are on the crystal's structure and ground state.", "In our tests on thirteen oxides of pentavalent V, the gap in r²SCAN was from 13% narrower than the measured one to 30% wider, and more often wider."], "structure": {"origin_choice": 2, "cell": {"a": 4.851, "c": 10.621}, "sites": [["Sc", "4a", 0, 0.25, 0.125], ["V", "4b", 0, 0.25, 0.625], ["O", "16f", 0.1617, 0.0111, 0.2928]], "relaxed_in": "r²SCAN", "starting_structure": "a calculated one from the Open Quantum Materials Database"}, "values": {"formation_energy_with_its_atom_put_in_its_element_eV": 12.53, "the_same_with_no_atom_moved_eV": 16.39, "element_as": "bcc V (space group Im-3m)", "change_of_net_moment_muB": 1.0}, "ground_state": {"method": "r²SCAN", "program": "dft", "energy_above_hull_meV_per_atom": 24, "magnetic_order": "none"}, "notes_on_the_results": {"notes": ["Relaxing moves the nearest atoms: 4 O by between 1.29 Å inwards and 0.34 Å outwards. That counts only the distance from the site, and the whole move is up to 1.93 Å. The distances that shorten by 0.4 Å or more, to under 3.6 Å, are 1 O–V from 2.73 to 2.18 Å, 1 O–O from 2.74 to 1.33 Å, 1 O–O from 2.98 to 1.37 Å, 1 O–Sc from 4.13 to 3.16 Å, 1 O–Sc from 4.97 to 3.27 Å, 1 O–Sc from 4.17 to 3.29 Å and 5 more, which may include new bonds.", "The crystal's gap in r²SCAN is 2.77 eV, and the vacancy leaves 2.0 electrons in it, about 0.5 eV above the valence band, and 1.0 empty states in it, about 1.7 eV above the valence band.", "A learned potential (PET-OMat) gave DFT its first guess. It also pushed the atoms around this vacancy to look for other minima, and the lowest that it reached in that way led DFT to the form that counts. Such a search can miss a still lower one. Four further starting structures for DFT had a new bond or two between the vacancy's anions. Those gave no clearly lower form. Also relaxed: the same site from a starting structure with bonded anions, 0.17 eV higher (its largest move is O's 1.19 Å, its shortest new contact is O–O at 1.37 Å and its highest filled level lies about 1.6 eV above the valence band); the same site from a starting structure with bonded anions, 0.36 eV higher (its largest move is O's 1.55 Å, its shortest new contact is O–O at 1.34 Å and its highest filled level lies about 0.6 eV above the valence band); the same site from a starting structure with bonded anions, 1.57 eV higher (its largest move is O's 1.25 Å, its shortest new contact is O–O at 1.20 Å and its highest filled level lies about 1.3 eV above the valence band); the same site from the undistorted crystal, 3.34 eV higher; the same site from a starting structure with bonded anions, 3.42 eV higher.", "The remaining notes are on the crystal's structure and ground state.", "The crystal lies 24 meV per atom above another structure of this formula, a measured one (COD 4501809) in space group I4_1/amd."]}, "run_times": {"this_property": ["The learned potential PET-OMat, relaxations of a supercell with a vacancy (107 atoms, 1 defect position): 1.9 min on 16 vCPUs (Intel Xeon).", "r²SCAN relaxation in a fixed cell, 13 runs (4 k-points): from 36 s (108 atoms, 6 steps) to 3.0 min (107 atoms, 18 steps) on 16 vCPUs, summing to 17 min.", "r²SCAN single point, 14 runs (107 atoms, spin-polarised): from 35 s (4 k-points) to 5.6 min (3×3×3 k-mesh) on 16 vCPUs (AMD EPYC), summing to 16 min.", "r²SCAN single point, 2 runs (12 atoms): 6 s (36 k-points) and 10 s (243 k-points) on 4 vCPUs (AMD EPYC).", "Together these used 9.3 vCPU-hours.", "Its runs, timed or not, include those on the perfect crystal, but not any shared ones behind its element's energy."]}}